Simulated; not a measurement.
{"formula": "NiTe2", "space_group": "P-3m1", "property": "sound speeds, the Debye temperature, and rough estimates of the thermal conductivity", "method": {"name": "Christoffel's equation for sound, starting from the crystal as relaxed in vdW-DF-cx", "program": "VASP 6.6.1", "run_in": "vdW-DF-cx", "by_quantity": ["Debye temperature, longitudinal speed of sound, transverse speed of sound: vdW-DF-cx, from the elastic constants"], "in_general": "The elastic constants, from strained cells in the ground state's own method, give the speeds and the Debye temperature. Cahill's model gives the conductivity of a glass, and Slack's formula a rough one for the crystal, with no scattering calculated and the anharmonicity guessed from Poisson's ratio. In our test on 51 measured crystals, with r²SCAN's elastic constants, Slack's was typically off by a factor of 2.6, either way. The ground state's own program gives the stresses. Our own scripts fit the elastic constants to them, and apply the published formulas."}, "structure": {"cell": {"a": 3.844, "c": 5.172}, "sites": [["Ni", "1a", 0, 0, 0], ["Te", "2d", "1/3", "2/3", 0.2533]], "relaxed_in": "vdW-DF-cx", "starting_structure": "a measured one from the Crystallography Open Database"}, "values": {"longitudinal_sound_speed_of_a_polycrystal_in_km/s": 3.74, "shear_sound_speed_of_a_polycrystal_in_km/s": 2.03, "Debye_mean_of_the_sound_speeds_in_km/s": 2.22, "highest_sound_speed_in_any_direction_in_km/s": 4.29, "lowest_sound_speed_in_any_direction_in_km/s": 1.66, "acoustic_impedance_of_a_polycrystal_in_MRayl": 29.4, "Debye_temperature_from_the_elastic_constants_in_K": 236, "least_lattice_thermal_conductivity_at_300_K_by_Cahill's_model_in_W/(m_K)": 0.53, "lattice_thermal_conductivity_at_300_K_by_Slack's_formula_in_W/(m_K)": null}, "notes_on_the_results": {"notes": ["Sound, from the elastic constants by VASP's vdW-DF-cx: in a polycrystal 3.74 km/s lengthwise and 2.03 in shear, from a bulk modulus of 66.4 GPa, a shear modulus of 32.6 GPa and a density of 7.87 g/cm³. Its acoustic impedance is 29.4 MRayl.", "The three waves' speeds in km/s are 4.20, 2.56 and 1.66 along a; 3.19, 1.90 and 1.90 along c. Over all directions they range from 1.66 to 4.29.", "Debye temperature: 236 K, from a mean speed of 2.22 km/s, which is over the single crystal's directions and weights the slowest waves most.", "Cahill's model gives 0.53 W/(m K) at 300 K for the conductivity that its lattice would have as a glass, which is roughly the least that it could have.", "In vdW-DF-cx it is a metal, whose electrons carry and scatter heat, so Slack's estimate is left out."]}, "run_times": {"this_calculation": ["The learned potential PET-OMat, finite-difference Hessian to precondition DFT's relaxation, 4 runs (3 atoms): 10 to 11 s each on 4 vCPUs (Intel Xeon), summing to 42 s.", "VASP, vdW-DF-cx relaxation in a fixed cell for the elastic constants, 4 runs (3 atoms, 5,054 k-points, 3 steps): 6.8 to 9.0 min each on 16 vCPUs (AMD EPYC), summing to 32 min.", "Together these used 8.6 vCPU-hours."]}}